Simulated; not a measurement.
{"formula": "Sc2ZrNiIr2Al3", "space_group": "Amm2", "property": "relaxed structure and formation energy", "method": {"name": "r²SCAN", "program": "dft", "known_error": "On alloys and other crystals with few anions or none in our tests, it missed measured formation enthalpies by 0.05 eV per atom and volumes by 1.5% on average. Its competing phases and elements may have used any of our builds. Put on one zero, their energies agreed within 0.13 meV per atom in nine of ten, but about one magnetic run in fifty ended in another state."}, "notes": ["A learned potential took the relaxation's first steps, and DFT finished it. No distortion of lower symmetry was looked for, except any that an order of spins or orbitals brings, so the crystal may be unstable against one.", "The values with spin–orbit coupling rest on a further run, with no atom moved. All the others leave it out.", "The hull is built from a list of measured and predicted phases of these elements, in the same method. Most of those were relaxed by a learned potential and then loosely by DFT, which in a few left the potential's cell as it was.", "In our tests the cohesive energies of 22 transition metals missed by 0.4 eV per atom on average, and a compound carries its elements' errors in proportion.", "The states at the Fermi level are averaged over about 0.1 eV.", "A label such as Al1 counts that element's sites, in the structure's order.", "Our list of phases has no other structure of this formula, so none was compared."], "values": {"formation_energy_eV_per_atom": -0.886, "energy_above_hull_meV_per_atom": 60, "cohesive_energy_eV_per_atom": 5.71, "band_gap_eV": 0.0, "states_at_fermi_level_per_eV_per_atom": 0.68, "unenhanced_sommerfeld_coefficient_mJ_per_K2_per_mol_of_atoms": 1.59, "density_g_per_cm3": 7.84, "volume_Å3_per_atom": 16.6, "magnetic_order": "none", "formation_energy_with_spin_orbit_eV_per_atom": -0.882, "band_gap_with_spin_orbit_eV": 0.0, "states_at_fermi_level_with_spin_orbit_per_eV_per_atom": 0.6, "dimensions_of_bonding": 3, "is_polar": true, "nearest_neighbours_Å": {"Ni–Al": 2.46, "Ir–Al": 2.67, "Sc–Ir": 2.76, "Zr–Ir": 2.76}, "neighbours": {"Sc": "4 Ir (2 at 2.76 and 2 at 2.77 Å), 1 Ni at 2.84 Å, 6 Al (2 at 3.01 and 4 at 3.04 Å), 4 Sc (2 at 3.60 and 2 at 3.64 Å) and 2 Zr at 3.62 and 3.66 Å", "Zr": "4 Ir at 2.76 Å, 1 Ni at 2.80 Å, 6 Al (2 at 3.02 and 4 at 3.06 Å), 2 Zr at 3.60 Å and 4 Sc (2 at 3.62 and 2 at 3.66 Å)", "Ni": "6 Al (4 at 2.46 and 2 at 2.47 Å), 1 Zr at 2.80 Å and 2 Sc at 2.84 Å", "Ir": "3 Al (2 at 2.67 and 1 at 2.69 Å), 4 Sc (2 at 2.76 and 2 at 2.77 Å) and 2 Zr at 2.76 Å", "Al1": "2 Ni at 2.47 Å, 2 Ir at 2.69 Å, 2 Al at 2.90 Å, 2 Zr at 3.02 Å and 4 Sc at 3.04 Å", "Al2": "2 Ni at 2.46 Å, 2 Ir at 2.67 Å, 2 Al at 2.90 and 2.95 Å, 4 Sc (2 at 3.01 and 2 at 3.04 Å) and 2 Zr at 3.06 Å"}, "shortest_distances_of_other_pairs_Å": {"Ni–Ni": 3.6, "Ir–Ir": 3.6}, "lowest_mixture_of_other_formulas": [{"formula": "Sc6Ir5Al7", "space_group": "P6_3/mcm", "share_of_atoms": 0.556, "formation_energy_eV_per_atom": -1.045, "structure_is_from": "OQMD"}, {"formula": "Ni2ZrAl", "space_group": "P6_3/mmc", "share_of_atoms": 0.148, "formation_energy_eV_per_atom": -0.639, "structure_is_from": "OQMD"}, {"formula": "Zr6Ir5Al7", "space_group": "P6_3/mcm", "share_of_atoms": 0.111, "formation_energy_eV_per_atom": -1.01, "structure_is_by_analogy": true}, {"formula": "ZrNiAl", "space_group": "P-62m", "share_of_atoms": 0.111, "formation_energy_eV_per_atom": -0.677, "structure_is_from": "the Materials Project"}, {"formula": "ScIr", "space_group": "Pm-3m", "share_of_atoms": 0.074, "formation_energy_eV_per_atom": -1.122, "structure_is_from": "the Materials Project"}], "energy_above_that_mixture_meV_per_atom": 60}, "structure": {"cell": {"a": 3.595, "b": 12.019, "c": 6.916}, "sites": [["Sc", "4d", 0, 0.203, 0], ["Zr", "2a", 0, 0, 0.3864], ["Ni", "2a", 0, 0, 0.7911], ["Ir", "4e", 0.5, 0.1662, 0.2957], ["Al", "2b", 0.5, 0, 0.036], ["Al", "4e", 0.5, 0.1228, 0.6745]], "relaxed_in": "r²SCAN", "before_relaxation": {"source": "a calculated one from the Open Quantum Materials Database", "space_group": "Amm2", "cell": {"a": 3.565, "b": 12.172, "c": 6.994}, "sites": [["Sc", "4d", 0, 0.2021, 0], ["Zr", "2a", 0, 0, 0.389], ["Ni", "2a", 0, 0, 0.791], ["Ir", "4e", 0.5, 0.1664, 0.2962], ["Al", "2b", 0.5, 0, 0.0398], ["Al", "4e", 0.5, 0.1252, 0.6733]]}}, "notes_on_the_results": {"notes": ["The formation energy is relative to hcp Sc (ferromagnetic in r²SCAN, unlike the real metal; the moments lower that metal by about 40 meV per Sc atom), ω-Zr (lower in r²SCAN than its usual form), ferromagnetic fcc Ni, fcc Ir and fcc Al.", "No lower state came from starting with parallel spins."]}, "run_times": {"relaxation_and_ground_state": ["The learned potential PET-OMat, first guess at the structure, which DFT may not use (9 atoms): 11 s on 4 vCPUs (AMD EPYC).", "r²SCAN single point, 5 runs (9 atoms): from 8 s (210 k-points, light settings) to 24 s (576 k-points) on 4 vCPUs (AMD EPYC), summing to 81 s.", "r²SCAN relaxation, 2 runs (9 atoms): 13 s (256 k-points, 5 steps) and 23 s (576 k-points, 6 steps) on 16 vCPUs (AMD EPYC).", "r²SCAN single point with band energies (9 atoms, 288 k-points, bands at 264 k-points): 16 s on 16 vCPUs (AMD EPYC).", "r²SCAN single point with density of states (9 atoms, 150 k-points, 1,200-point k-mesh for the density of states): 11 s on 16 vCPUs (AMD EPYC).", "r²SCAN+SOC single point with density of states (9 atoms, 150 k-points, 1,200-point k-mesh for the density of states): 33 s on 16 vCPUs (AMD EPYC).", "Together these used 32 vCPU-minutes."]}}